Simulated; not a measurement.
{"formula": "Li2Ca", "space_group": "P6_3/mmc", "property": "optical response and colour of a metal", "method": {"name": "r²SCAN", "program": "dft", "known_error": "In our tests on 21 metals, its reflectance near 633 nm missed the measured one by 4 percentage points in the median, but by 19 to 28 in copper, TiN and AuAl₂, and in an earlier test by 38 in VN."}, "notes": ["The spectrum is that of independent particles, without local fields or spin–orbit coupling. The free electrons' damping isn't calculated, but taken as 0.1 eV. The transitions between bands are smeared by 0.1 eV, and their lifetimes, which would smooth peaks and dips, are left out.", "A reflectance is a flat surface's at normal incidence, and the colour is that of its mirror reflection in daylight. They and ε are means over polarisations. The film is free-standing and has that mean ε, and the sunlight is AM1.5G. The sphere is far smaller than the wavelength, and a value for a range is a mean over photon energy.", "The lowest plasmon is taken as the first energy at which ε₁ rises through zero with an ε₂ under 2, or under 5 if that zero is sharp. The strongest peak of energy loss can lie far higher."], "structure": {"cell": {"a": 6.232, "c": 10.138}, "sites": [["Li", "2a", 0, 0, 0], ["Li", "6h", 0.1678, 0.3356, 0.25], ["Ca", "4f", "1/3", "2/3", 0.5625]], "relaxed_in": "r²SCAN", "starting_structure": "a calculated one from the Materials Project"}, "values": {"unscreened_plasma_energy_of_free_electrons_eV": 4.97, "least_unscreened_plasma_energy_over_polarisations_eV": 4.34, "polarisation_of_plasmon_and_onset": "across c", "lowest_plasmon_eV": 7.64, "interband_onset_eV": null, "reflectance_percent": {"450 nm": 85, "550 nm": 90, "633 nm": 91, "650 nm": 91}, "permittivity_at_633_nm": {"ε1": -9.7, "ε2": 1.6}, "interband_ε2": {"0.5 eV": 33, "0.75 eV": 9.9, "1 eV": 4.8, "1.25 eV": 3.1, "1.5 eV": 2.2, "2 eV": 1.2, "3 eV": 0.72, "5 eV": 0.86}, "plasmonic_quality_−ε1/ε2_at_633_nm": 6.2, "colour_CIELAB": {"L*": 96, "a*": 0, "b*": 3, "C*": 3}, "sunlight_absorbed_by_an_opaque_piece_percent": 10, "daylight_through_a_10_nm_film_percent": 73, "width_of_hyperbolic_range_eV": 0.0, "absorption_of_a_small_sphere_in_water_um2_per_um3": {"400 to 700 nm": 117, "700 to 1350 nm": 1.8}, "mean_interband_ε2_from_800_to_2500_nm": 7.7}, "ground_state": {"method": "r²SCAN", "program": "dft", "energy_above_hull_meV_per_atom": 0, "magnetic_order": "none"}, "notes_on_the_results": {"notes": ["The free electrons' plasma energy is 4.97 eV (5.3 across c and 4.3 along c). The plasmon is given for light polarised across c, where the crystal conducts best. With the transitions between bands, the lowest plasmon lies at 7.64 eV, where that polarisation's ε₁ rises through zero and ε₂, with the free electrons' part, is 0.54. By axis, the lowest plasmons are: 7.64 eV across c and 7.66 eV along c.", "Up to 8 eV, the mean ε₂ of the transitions between bands has local peaks of 1.6 at 3.9 eV and 1.1 at 5.8 eV. For light polarised across c, the ε₂ of the transitions between bands is already over 1 at 0.3 eV, the lowest energy that is looked at, so no onset is given. But it falls under 1 higher up. Counting only energies below 5 eV, it stays there longest from 2.12 eV, and that stretch ends at 3.51 eV. A clear window, in which it stays under 1 just above the plasmon, is looked for only where the plasmon lies under 5 eV.", "Between 0.5 and 5 eV, a small sphere of it in water absorbs with its most prominent peak at 2.85 eV, where its cross-section for each volume is 384 μm² per μm³ and ε is −3.4 + 0.76i for the polarisation that absorbs most. The sphere's plasmon needs ε₁ near −3.5 and a small ε₂."]}, "run_times": {"this_property": ["r²SCAN single point with independent-particle optics (12 atoms, 245 k-points, 113 empty bands): 31 min on 4 vCPUs (AMD EPYC)."]}}